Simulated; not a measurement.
{"formula": "CaMg2As2", "space_group": "P-3m1", "property": "phonon spectrum", "method": {"name": "harmonic phonons by finite displacements in r²SCAN", "program": "Our DFT code for the forces and phonopy 4.13 for the interpolation, with our own scripts for the force constants and sums", "known_error": "In our tests of r²SCAN on insulators without moments, the highest optical frequency at Γ, without any longitudinal shift, was typically 1.3% from the measured one (91 crystals) and the entropy at 298 K 1.2% (62), with nine in ten within about 6 and 4%, but one soft polar mode was 30% too low."}, "notes": ["The force constants are from frozen waves at 8 distinct wavevectors, on a superlattice that is at least 14 Å across.", "The LO–TO splitting is from Born charges and ε∞ found by perturbation theory in our DFT code with r²SCAN.", "The optical frequencies at Γ are without the shift of the longitudinal modes.", "The sums over the modes are given whether or not the crystal survives to each temperature, and leave out anharmonicity and thermal expansion.", "An instability between the calculated wavevectors could be missed, as could a weak one to a uniform strain.", "The Debye temperature is that of a Debye spectrum with the same mean frequency, and can lie far from the usual one, which rests on the sound waves.", "The dispersion's lines are in the reciprocal axes of the conventional cell, and run from Γ up to the wave that doubles the primitive cell. A point with * is interpolated, which is least sure for the lowest branches, and can make a real mode imaginary. At ζ = 0 the longitudinal modes have their shift for that direction.", "The remaining notes are on the crystal's structure and ground state.", "The gap in r²SCAN is typically 20 to 30% too narrow, by our tests."], "structure": {"cell": {"a": 4.347, "c": 7.117}, "sites": [["Ca", "1a", 0, 0, 0], ["Mg", "2d", "1/3", "2/3", 0.3662], ["As", "2d", "1/3", "2/3", 0.7492]], "relaxed_in": "r²SCAN", "starting_structure": "a measured one from the Crystallography Open Database"}, "values": {"has_imaginary_modes": false, "highest_frequency_cm-1": 337, "optical_frequencies_at_gamma_cm-1": [114, 114, 152, 152, 170, 179, 250, 262, 262, 281, 281, 282], "highest_longitudinal_frequency_at_gamma_cm-1": 312, "frequencies_at_zone_boundary_cm-1": {"A": [72, 72, 81, 81, 100, 136, 158, 158, 221, 263, 263, 268, 280, 280, 297], "L": [87, 94, 134, 134, 142, 145, 165, 177, 179, 220, 226, 250, 278, 297, 337], "M": [87, 122, 122, 126, 148, 152, 161, 167, 181, 221, 235, 248, 280, 304, 313]}, "dispersion_cm-1": {"(ζ, 0, 0)": {"ζ = 0": [0, 0, 0, 114, 114, 152, 169, 170, 179, 250, 262, 281, 281, 282, 312], "ζ = 1/8*": [36, 39, 63, 118, 124, 150, 159, 176, 178, 246, 256, 260, 280, 297, 313], "ζ = 1/4": [63, 75, 116, 124, 141, 148, 150, 171, 181, 231, 240, 254, 280, 305, 313], "ζ = 3/8*": [80, 104, 124, 135, 147, 152, 152, 167, 181, 221, 236, 249, 280, 306, 313], "ζ = 1/2": [87, 122, 122, 126, 148, 152, 161, 167, 181, 221, 235, 248, 280, 304, 313]}, "(ζ, ζ, 0)": {"ζ = 0": [0, 0, 0, 114, 114, 152, 169, 170, 179, 250, 262, 281, 281, 282, 312], "ζ = 1/6*": [78, 84, 124, 133, 139, 146, 149, 169, 180, 230, 232, 256, 281, 303, 309], "ζ = 1/4": [104, 113, 131, 144, 151, 152, 154, 164, 177, 222, 224, 250, 283, 300, 302], "ζ = 1/3*": [114, 125, 125, 149, 155, 155, 163, 168, 168, 219, 219, 247, 284, 298, 298], "ζ = 1/2": [87, 122, 122, 126, 148, 152, 161, 167, 181, 221, 235, 248, 280, 304, 313]}, "(0, 0, ζ)": {"ζ = 0": [0, 0, 0, 114, 114, 152, 152, 170, 236, 250, 262, 262, 281, 281, 299], "ζ = 1/8*": [21, 21, 31, 111, 111, 153, 153, 167, 232, 255, 262, 262, 281, 281, 299], "ζ = 1/4*": [40, 40, 60, 103, 103, 155, 155, 159, 226, 261, 262, 262, 281, 281, 298], "ζ = 3/8*": [59, 59, 87, 92, 92, 145, 157, 157, 223, 263, 263, 266, 280, 280, 297], "ζ = 1/2": [72, 72, 81, 81, 100, 136, 158, 158, 221, 263, 263, 268, 280, 280, 297]}}, "density_of_states": {"bin_width_cm-1": 20, "percent_of_modes": [0, 0, 1, 3, 6, 8, 9, 16, 13, 3, 2, 9, 8, 4, 6, 8, 2]}, "mean_frequency_cm-1": 189, "mean_frequency_by_element_cm-1": {"Ca": 158, "Mg": 243, "As": 150}, "debye_temperature_of_the_mean_frequency_K": 362, "widest_gap_cm-1": 0, "zero_point_energy_meV_per_atom": 35.1, "vibrational_free_energy_meV_per_atom": {"50 K": 35, "100 K": 32, "200 K": 16, "298 K": -11, "600 K": -134, "1000 K": -358}, "vibrational_entropy_J_per_K_mol_atoms": {"50 K": 2.2, "100 K": 8.9, "200 K": 21.4, "298 K": 30.3, "600 K": 47.0, "1000 K": 59.6}, "isochoric_heat_capacity_J_per_K_mol_atoms": {"50 K": 5.5, "100 K": 14.3, "200 K": 21.1, "298 K": 23.1, "600 K": 24.5, "1000 K": 24.8}, "isochoric_specific_heat_at_298_K_J_per_g_K": 0.484, "mean_on_site_force_constant_N_per_m": {"Ca": 63, "Mg": 91, "As": 113}, "rms_displacement_along_one_axis_at_298_K_Å": {"Ca": 0.099, "Mg": 0.096, "As": 0.085}, "rms_displacement_along_one_axis_at_0_K_Å": {"Ca": 0.054, "Mg": 0.057, "As": 0.042}, "rms_displacement_by_axis_at_298_K_Å": {"Ca": {"c": 0.097, "perpendicular to c": 0.1}, "Mg": {"c": 0.097, "perpendicular to c": 0.095}, "As": {"c": 0.087, "perpendicular to c": 0.084}}}, "ground_state": {"method": "r²SCAN", "program": "our DFT code", "energy_above_hull_meV_per_atom": 0, "magnetic_order": "none"}, "repeats": [{"of": "harmonic phonons", "report": ["VASP repeated the harmonic phonons with r²SCAN, on our DFT code's structure, at all its wavevectors. The Born charges and ε∞ are our DFT code's.", "Stability of the harmonic phonons in r²SCAN: no mode is imaginary at the wavevectors that were calculated, and the interpolation finds none between them, though it can miss a weak instability to a uniform strain.", "At Γ the optical modes are at 114 (×2), 152 (×2), 170, 178, 250, 262 (×2), 280 (×2) and 281 cm⁻¹. That is without the field of a longitudinal wave, with which the highest is 312 cm⁻¹. The whole spectrum's top is 337 cm⁻¹.", "On the zone's boundary, where a wave doubles the cell, the lowest mode at each point is 71 cm⁻¹ at A, 88 cm⁻¹ at M and 88 cm⁻¹ at L. The softest has 75% of its kinetic energy on As and 25% on Mg, and moves the atoms mostly perpendicular to c.", "The spectrum has no gap wider than 6 cm⁻¹.", "The mean frequency is 188 cm⁻¹. By element it is 157 for Ca, 243 for Mg and 150 for As. At 298 K the root-mean-square displacement along one axis, averaged over all directions, is 0.099 Å for Ca, 0.096 Å for Mg and 0.085 Å for As.", "The zero-point energy is 35.0 meV per atom, and the vibrational free energy, with it, is −11 meV per atom at 298 K, −135 at 600 K and −358 at 1000 K. At 298 K the entropy is 30.3 and the heat capacity at constant volume 23.1 J/(K·mol of atoms), which is 93% of 3R. These leave out anharmonicity and thermal expansion.", "For this check both codes moved the atoms by about 0.025 Å, and not the first run's 0.003, so our test by energy that the electrons kept their state is looser. VASP's energy at rest isn't tested, since the codes' energies can't be compared.", "VASP repeated the forces on our DFT code's structure."], "run_times": {"this_calculation": ["Our DFT code, r²SCAN single point, 6 runs (5 atoms, 288 k-points): 26 to 29 s each on 4 vCPUs (AMD EPYC), summing to 2.8 min.", "Our DFT code, r²SCAN single point, 34 runs: from 11 s (10 atoms, 144 k-points) to 25 s (20 atoms, 72 k-points) on 16 vCPUs (AMD EPYC), summing to 9.7 min.", "phonopy, phonon spectrum and thermal properties from given force constants (5 atoms): 2 s on 4 vCPUs (AMD EPYC)."]}}], "notes_on_the_results": {"notes": ["The zone's boundary is listed only where a wave doubles the cell. The softest mode there has 75% of its kinetic energy on As and 25% on Mg, and moves the atoms mostly perpendicular to c.", "The spectrum has no gap wider than 6 cm⁻¹."]}, "run_times": {"this_property": ["Our DFT code, r²SCAN single point, 7 runs (5 atoms, 288 k-points): 9 to 24 s each on 4 vCPUs (AMD EPYC), summing to 2.5 min.", "Our DFT code, r²SCAN single point, 34 runs: from 10 s (10 atoms, 144 k-points) to 35 s (20 atoms, 72 k-points) on 16 vCPUs (AMD EPYC), summing to 10 min.", "Our DFT code, r²SCAN DFPT permittivity and Born charges with their ground state (5 atoms, 144 k-points, further k-points of its own for the field's response): 34 s on 4 vCPUs (AMD EPYC 9R45).", "phonopy, phonon spectrum and thermal properties from given force constants (5 atoms): 2 s on 4 vCPUs (Intel Xeon).", "phonopy, phonon density of states from given force constants (5 atoms): 3 s on 4 vCPUs (Intel Xeon).", "phonopy, phonon dispersion from given force constants (5 atoms): 1 s on 4 vCPUs (Intel Xeon).", "Together these used 2.9 vCPU-hours."]}}